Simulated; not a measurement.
{"formula": "HfO2", "space_group": "Pca2_1", "property": "a dopant's or impurity's charge states, levels and formation energy", "of": {"defect": "Zr on Hf's site"}, "series": ["Guests on Hf's site in HfO2 (Pca2_1)", "Zr on Hf's site in different crystals"], "results": {"r²SCAN": {"method": {"name": "r²SCAN supercell at one k-point, searched from several starting structures in PBEsol, corrected for its size, and set against HSE06's band edges, with the energies of the states that are stable or nearly so from a larger supercell of 192 atoms", "program": "VASP 6.6.1 for the supercells and the alignment of the band edges, and our DFT code for the host's permittivities, gap in HSE06 and competing phases, with our own scripts for the search, the relaxations and the size correction", "known_error": "As it's run here, against 33 measured levels of 4d and 5d metals on a site (21 in Si or Ge), this method was 0.18 eV off on average, or 14% of the gap (35% at worst), and mostly too high, where guessing mid-gap is 26% off. Any that it didn't find in the gap (5) count as at its edge. That passed our mark. The tests of the method as it's run here weren't blind: the calculation, and our rules for which values count, were refined after results on those cases had been seen, though nothing was fitted to them. Formation energies were checked only for 8 interstitial 3d metals in Si, and were 0.43 eV (16%) from measured ones on average, and mostly too low.", "formation_energies": "They are VASP's, all lowered by 0.18 eV, which is our DFT code's difference from it on single points at a charge of 0, each with its own elements. That is because VASP's PAW files here are lighter."}, "values": {"host_band_gap_in_HSE06_eV": 6.08, "stable_charges": [0, -4], "further_charges_may_be_stable": true, "transition_levels": [{"charges": "0/-4", "above_valence_band_eV": 5.48, "below_conduction_band_eV": 0.6}], "formation_energy_with_fermi_level_at_valence_band_top_eV": {"0": 0.06, "-1": 5.55, "-2": 11.09, "-3": 16.56, "-4": 21.98}, "formation_energy_with_fermi_level_in_mid_gap_eV": 0.06, "growth_for_these_energies": {"favours_the_defect": "most", "chemical_potentials_from_elements_at_0_K_eV": {"Zr": -0.41, "Hf": -0.51}, "in_equilibrium_with": ["solid ZrO₂ from the Materials Project"]}, "capture_of_a_carrier": {"charge_before": -4, "captures": "hole", "zero_phonon_line_eV": 5.43, "relaxation_energy_eV": 0.82, "mean_phonon_energy_meV": 49, "huang_rhys_factor": 16.5, "classical_barrier_to_nonradiative_capture_eV": 6.5, "emission_peak_if_radiative_eV": 4.61, "emission_width_at_300_K_eV": 0.55}}, "bader_charges": {"method": "Bader's partition of r²SCAN's density in our DFT code, on VASP's structures and spins, in units of e. They are usually much smaller than formal charges.", "by_the_cell's_charge": {"+2": {"guest": 2.67, "atom_that_it_replaces": 2.74, "nearest_neighbours": [{"element": "O", "count": 7, "mean_charge": -1.18, "in_the_perfect_crystal": -1.37}]}, "0": {"guest": 2.7, "atom_that_it_replaces": 2.74, "nearest_neighbours": [{"element": "O", "count": 7, "mean_charge": -1.36, "in_the_perfect_crystal": -1.37}]}, "−4": {"guest": 1.98, "atom_that_it_replaces": 2.74, "nearest_neighbours": [{"element": "O", "count": 6, "mean_charge": -1.38, "in_the_perfect_crystal": -1.37}]}}}, "second_code": {"method": "Our DFT code repeated the stable states in r²SCAN as single points on VASP's structures and spins, with its own PAW files and its own energies of the elements. It then searched each for a lower electronic state, with the spin free and the atoms held. The structures, the band edges, any change in a larger supercell and any hydrogen-like estimate are taken from the first calculation, so those aren't checked. For a localised carrier only the closed shell at its structure was repeated, since its energy is taken from that.", "levels_above_valence_band": {"(0/−4)": {"VASP_eV": 5.48, "dft_eV": 5.49, "difference_as_percent_of_the_gap": 0.1}}, "formation_energy_from_the_elements_in_mid_gap": {"dft_eV": 0.17, "difference_as_percent": -52.3}, "search_by_charge": {"+2": "It found no state more than 0.05 eV lower.", "0": "It found no state more than 0.05 eV lower.", "−4": "It found no state more than 0.05 eV lower."}}, "g0w0": {"method": "Our DFT code ran G₀W₀ from r²SCAN, without spin–orbit coupling, on the host's own cell, with a k-mesh of 3×3×3, and on the defect's closed shells, with the supercell's 96 sites and one k-point. A closed shell's quasiparticle gives the level with the atoms held, and our own code corrects that for the cell's size, taking its charge as a point. VASP's energy of the relaxation that follows is added where an electron leaves, and subtracted where one arrives. A level that takes several electrons at once is the mean of its steps. These levels weren't converged in the cell's size or checked against measurements, and a d or f level can depend strongly on the functional from which G₀W₀ starts.", "host's_gap_eV": 6.45, "levels": {"(0/−4)": {"r²SCAN's_level_as_percent_of_HSE06's_gap": 90, "G₀W₀'s_level_above_its_valence_band_eV": 5.79, "as_percent_of_its_gap": 90, "steps": [{"from_charge": 0, "to_charge": -1, "G₀W₀'s_level_with_the_atoms_held_eV": 6.43, "r²SCAN's_relaxation_energy_eV": 0.44}, {"from_charge": -2, "to_charge": -1, "G₀W₀'s_level_with_the_atoms_held_eV": 4.26, "r²SCAN's_relaxation_energy_eV": 1.4, "change_in_a_larger_supercell_eV": 0.04}, {"from_charge": -2, "to_charge": -3, "G₀W₀'s_level_with_the_atoms_held_eV": 6.53, "r²SCAN's_relaxation_energy_eV": 0.69, "change_in_a_larger_supercell_eV": -0.01}, {"from_charge": -4, "to_charge": -3, "G₀W₀'s_level_with_the_atoms_held_eV": 4.82, "r²SCAN's_relaxation_energy_eV": 0.82, "change_in_a_larger_supercell_eV": -0.02}]}}}}, "HSE06": {"method": {"name": "HSE06 supercell at one k-point, with the atoms relaxed from where r²SCAN left them after a search in PBEsol, and corrected for its size, with r²SCAN's changes of energy in a larger supercell of 192 atoms", "program": "Our DFT code, after the semilocal runs in VASP 6.6.1, with our own scripts for the search, the relaxations and the size correction", "known_error": "As it's run here, against 33 measured levels of 4d and 5d metals on a site (21 in Si or Ge), this method was 0.12 eV off on average, or 10% of the gap (32% at worst), and mostly too high, where guessing mid-gap is 26% off. Any that it didn't find in the gap (6) count as at its edge. That passed our mark. The tests of the method as it's run here weren't blind: the calculation, and our rules for which values count, were refined after results on those cases had been seen, though nothing was fitted to them."}, "values": {"host_band_gap_eV": 6.09, "stable_charges": [0, -4], "further_charges_may_be_stable": true, "transition_levels": [{"charges": "0/-4", "above_valence_band_eV": 5.6, "below_conduction_band_eV": 0.49}]}}, "DD-RSH-CAM": {"method": {"name": "DD-RSH-CAM supercell at one k-point, with the atoms relaxed from where r²SCAN left them after a search in PBEsol, and corrected for its size, with r²SCAN's changes of energy in a larger supercell of 192 atoms", "program": "Our DFT code, after the semilocal runs in VASP 6.6.1, with our own scripts for the search, the relaxations and the size correction", "known_error": "As it's run here, against 31 measured levels of 4d and 5d metals on a site (21 in Si or Ge), this method was 0.17 eV off on average, or 13% of the gap (32% at worst), and mostly too high, where guessing mid-gap is 25% off. Any that it didn't find in the gap (6) count as at its edge. That passed our mark. It gave no value for 2 more. The tests of the method as it's run here weren't blind: the calculation, and our rules for which values count, were refined after results on those cases had been seen, though nothing was fitted to them."}, "values": {"host_band_gap_eV": 7.12, "stable_charges": [0, -4], "further_charges_may_be_stable": true, "transition_levels": [{"charges": "0/-4", "above_valence_band_eV": 6.3, "below_conduction_band_eV": 0.82}]}}}, "formation_energy_from_the_elements_in_mid_gap": {"about": "The guest comes from its element at 0 K, and any atom that it replaces returns to its own, so no compound limits their chemical potentials. The Fermi level is in the middle of HSE06's gap, and each method has its own lowest charge there. The elements have r²SCAN's structures and magnetic orders in each method, but for weak moments and moves worth under 0.05 eV, and any change that r²SCAN found in a larger supercell is added in each. Unless it's noted otherwise, the r²SCAN and rev-vdW-DF2 values are VASP's, shifted by our DFT code's difference from it on single points in r²SCAN. The HSE06 value comes from the same code and supercells as its levels, with no dispersion forces. The rev-vdW-DF2 value comes from single points in VASP on r²SCAN's structures and spins, at each charge within 0.5 eV of the lowest in r²SCAN. HSE06's and rev-vdW-DF2's formation energies haven't been checked against measurements. HSE06's value rests on elemental Hf and Zr, and a hybrid is poorly suited to a metal with partly filled d bands.", "r²SCAN": {"program": "VASP, shifted towards our DFT code", "charge": 0, "energy_eV": 0.17}, "HSE06": {"program": "our DFT code", "charge": 0, "energy_eV": 0.12, "by_charge_with_fermi_level_at_valence_band_top_eV": {"0": 0.12, "−4": 22.51}}, "rev-vdW-DF2": {"program": "VASP, shifted towards our DFT code", "charge": 0, "energy_eV": 0.14}, "agreement": {"on_the_sign": "they agree", "spread_eV": 0.05, "spread_as_percent_of_the_mean_size": 35}}, "explaining_quantities": {"about": "These are for the first supercell, and the charges that came out stable, except those whose energy is only an estimate. Each functional relaxes from the last one's structure, and stops once it's predicted to gain under 8 meV more (16 in r²SCAN, after its first step), so distances may be a few hundredths of an Å off its own minimum, or still the last one's. One k-point can split bonds that should be equal, by as much as 6% for a soft centre in a narrow gap, and so a splitting of that size doesn't show a real distortion. A guest's move off its site may be false too. Orbitals are Kohn–Sham ones at the supercell's one k-point, which misses the band edges, and count from that functional's own valence-band top with no correction for the cell's charge, so they aren't transition levels. The nearest atoms needn't all be bonded.", "host_band_edges_on_r²SCAN's_structure_with_the_mean_potentials_aligned": {"r²SCAN": {"valence_band_top_eV": 0.0, "conduction_band_bottom_eV": 4.9}, "HSE06": {"valence_band_top_eV": -0.73, "conduction_band_bottom_eV": 5.36}}, "host_static_permittivity_in_r²SCAN_principal_values": [19.2, 22.0, 23.7], "r²SCAN": {"moments_and_shares": "within VASP's atomic spheres", "nearest_atoms_of_the_replaced_atom_Å": {"O": [2.03, 2.11, 2.13, 2.13, 2.14, 2.23, 2.26]}, "by_charge": {"+2": {"is_settled": false, "no_atom_moved_in_this_functional": true, "nearest_atoms_Å": {"O": [2.0, 2.06, 2.09, 2.13, 2.15, 2.21, 2.3]}, "guest_off_its_site_Å": 0.29, "largest_move_of_a_host_atom_Å": 0.93, "the_cell's_moment_μB": 0, "highest_filled_orbital": {"eV": -0.1, "percent_on_the_guest": 0}, "lowest_empty_orbital": {"eV": 3.18, "percent_on_the_guest": 3}}, "+1": {"is_settled": false, "nearest_atoms_Å": {"O": [2.03, 2.06, 2.14, 2.16, 2.23, 2.24, 2.3]}, "guest_off_its_site_Å": 0.1, "largest_move_of_a_host_atom_Å": 0.15, "percent_of_the_trapped_carrier_on_the_guest": 0}, "0": {"no_atom_moved_in_this_functional": true, "nearest_atoms_Å": {"O": [2.04, 2.13, 2.15, 2.15, 2.15, 2.26, 2.27]}, "guest_off_its_site_Å": 0.01, "largest_move_of_a_host_atom_Å": 0.02, "the_cell's_moment_μB": 0, "highest_filled_orbital": {"eV": -0.11, "percent_on_the_guest": 0}, "lowest_empty_orbital": {"eV": 4.87, "percent_on_the_guest": 32}}, "-4": {"nearest_atoms_Å": {"O": [2.09, 2.12, 2.13, 2.25, 2.48, 2.48, 2.69]}, "guest_off_its_site_Å": 0.46, "largest_move_of_a_host_atom_Å": 0.76, "the_cell's_moment_μB": 0, "highest_filled_orbital": {"eV": 3.76, "percent_on_the_guest": 22}, "lowest_empty_orbital": {"eV": 4.96, "percent_on_the_guest": 7}}}}, "HSE06": {"moments_and_shares": "Hirshfeld's and Voronoi's, in our DFT code", "nearest_atoms_of_the_replaced_atom_Å": {"O": [2.03, 2.11, 2.13, 2.13, 2.14, 2.23, 2.25]}, "by_charge": {"+2": {"is_settled": false, "nearest_atoms_Å": {"O": [2.0, 2.06, 2.08, 2.12, 2.14, 2.19, 2.28]}, "guest_off_its_site_Å": 0.29, "largest_move_of_a_host_atom_Å": 0.94, "the_cell's_moment_μB": 0, "highest_filled_orbital": {"eV": -0.09, "percent_on_the_guest": 0}, "lowest_empty_orbital": {"eV": 5.35, "percent_on_the_guest": 6}}, "0": {"nearest_atoms_Å": {"O": [2.02, 2.12, 2.13, 2.14, 2.14, 2.24, 2.26]}, "guest_off_its_site_Å": 0.01, "largest_move_of_a_host_atom_Å": 0.01, "the_cell's_moment_μB": 0, "highest_filled_orbital": {"eV": -0.1, "percent_on_the_guest": 0}, "lowest_empty_orbital": {"eV": 6.11, "percent_on_the_guest": 15}}, "-4": {"nearest_atoms_Å": {"O": [2.08, 2.1, 2.11, 2.24, 2.47, 2.48, 2.7]}, "guest_off_its_site_Å": 0.47, "largest_move_of_a_host_atom_Å": 0.78, "the_cell's_moment_μB": 0, "highest_filled_orbital": {"eV": 4.33, "percent_on_the_guest": 18}, "lowest_empty_orbital": {"eV": 6.13, "percent_on_the_guest": 5}}}}, "DD-RSH-CAM": {"moments_and_shares": "Hirshfeld's and Voronoi's, in our DFT code", "nearest_atoms_of_the_replaced_atom_Å": {"O": [2.03, 2.11, 2.12, 2.13, 2.14, 2.23, 2.27]}, "by_charge": {"+2": {"is_settled": false, "nearest_atoms_Å": {"O": [2.0, 2.06, 2.07, 2.12, 2.13, 2.21, 2.29]}, "guest_off_its_site_Å": 0.29, "largest_move_of_a_host_atom_Å": 0.97, "the_cell's_moment_μB": 0, "highest_filled_orbital": {"eV": -0.09, "percent_on_the_guest": 0}, "lowest_empty_orbital": {"eV": 6.52, "percent_on_the_guest": 7}}, "0": {"nearest_atoms_Å": {"O": [2.03, 2.12, 2.13, 2.13, 2.15, 2.24, 2.27]}, "guest_off_its_site_Å": 0.01, "largest_move_of_a_host_atom_Å": 0.01, "the_cell's_moment_μB": 0, "highest_filled_orbital": {"eV": -0.11, "percent_on_the_guest": 0}, "lowest_empty_orbital": {"eV": 7.13, "percent_on_the_guest": 16}}, "-4": {"nearest_atoms_Å": {"O": [2.08, 2.11, 2.11, 2.25, 2.49, 2.49, 2.71]}, "guest_off_its_site_Å": 0.47, "largest_move_of_a_host_atom_Å": 0.79, "the_cell's_moment_μB": 0, "highest_filled_orbital": {"eV": 4.66, "percent_on_the_guest": 19}, "lowest_empty_orbital": {"eV": 7.14, "percent_on_the_guest": 6}}}}}, "structure": {"host": {"relaxed_in": "r²SCAN", "relaxed_by": "our DFT code", "cell": {"a": 5.246, "b": 5.03, "c": 5.059}, "sites": [["Hf", "4a", 0.0325, 0.2329, 0], ["O", "4a", 0.1329, 0.4299, 0.3604], ["O", "4a", 0.2322, 0.9611, 0.75]], "starting_structure": "a calculated one from the Materials Project"}, "defect_in_r²SCAN": {"supercell_vectors_Å": [[10.492, 0.0, 0.0], [5.246, -10.06, 0.0], [5.246, 0.0, -10.118]], "the_16_nearest_atoms_from_the_guest_by_charge_Å": {"+2, not settled": [["O", -1.37, -0.85, 1.19], ["O", 0.07, 1.78, -1.03], ["O", 1.32, -1.17, 1.12], ["O", 1.12, -1.11, -1.43], ["O", 0.59, 1.18, 1.7], ["O", -1.56, -0.71, -1.39], ["O", 1.54, 1.43, -0.95], ["O", -1.95, 1.82, 1.46], ["O", -0.81, -3.03, -0.85], ["Hf", -0.31, -2.17, 2.45], ["Hf", 2.34, 0.25, 2.4], ["Hf", -2.62, -2.13, -0.14], ["Hf", -0.3, -2.1, -2.69], ["Hf", 2.7, -2.13, -0.17], ["Hf", 2.34, 0.19, -2.78], ["Hf", -0.3, 2.9, 2.36]], "+1, not settled": [["O", -0.73, 1.73, -0.78], ["O", -1.32, -0.97, 1.25], ["O", 1.11, -1.27, -1.32], ["O", 0.62, 1.05, 1.79], ["O", 1.33, -1.3, 1.22], ["O", -1.56, -0.95, -1.3], ["O", 1.84, 1.13, -0.8], ["O", -2.0, 1.72, 1.74], ["Hf", -0.27, -2.31, 2.51], ["Hf", 2.36, 0.07, 2.5], ["O", -0.8, -3.27, -0.74], ["Hf", -0.28, -2.3, -2.56], ["Hf", -2.57, -2.31, -0.02], ["O", 0.63, 1.05, -3.28], ["Hf", 2.7, -2.29, -0.03], ["Hf", 2.37, 0.02, -2.65]], "0": [["O", -0.87, 1.7, -0.72], ["O", -1.38, -1.0, 1.28], ["O", 1.05, -1.38, -1.27], ["O", 0.54, 1.0, 1.83], ["O", 1.76, 1.0, -0.73], ["O", 1.26, -1.37, 1.27], ["O", -1.6, -1.0, -1.27], ["O", -2.08, 1.67, 1.8], ["Hf", 2.28, -0.01, -2.53], ["Hf", 2.28, -0.01, 2.54], ["O", 0.54, 0.99, -3.25], ["Hf", -0.34, -2.36, -2.53], ["Hf", -0.34, -2.36, 2.54], ["Hf", -2.62, -2.36, 0.01], ["Hf", 2.63, -2.35, 0.01], ["O", -0.87, -3.35, -0.72]], "-4": [["O", -0.93, 1.14, -1.48], ["O", -1.13, -1.41, 1.11], ["O", 0.75, 0.62, 1.89], ["O", 1.89, 0.76, -0.96], ["O", -1.42, -1.38, -1.49], ["O", 1.51, -1.66, 1.07], ["O", 1.37, -1.72, -1.55], ["Hf", -2.13, 2.11, 0.03], ["Hf", -0.1, 2.42, 2.27], ["Hf", -2.61, -0.22, 2.23], ["Hf", 2.56, -0.3, 2.31], ["O", -2.05, 1.76, 2.2], ["Hf", -0.02, -2.64, 2.31], ["Hf", -2.39, -2.66, -0.22], ["O", -3.42, 0.86, -1.09], ["Hf", 2.48, -0.25, -2.73]]}}}, "notes": {"on all the methods": ["Charges from +2 to −4 were calculated, in a supercell of 96 atoms whose images lie 10.5 Å apart. There, at one mean-value k-point, away from Γ, VASP relaxed 126 defect structures with PBEsol, and then, with r²SCAN, the best at each charge that the defect held. A relaxation stops, often at its first step in the second functional, once it is predicted to gain under 4 meV more in the first or 8 meV in the second (16 after its first step), and that gain is counted. One that runs out of steps may have up to 50 meV left. The size correction (after Kumagai and Oba) uses a static permittivity of 19 to 24 by axis. Of the structures in PBEsol, 56 began from random distortions, at charges of +2, 0, −1, −2, −3 and −4, and 19 of these came to no usable end. Where PBEsol left other forms near the best there, the lowest few were relaxed in r²SCAN too. Last, two in PBEsol began from the best structure of a nearby charge. That stage found no clearly lower state that is counted. Since the first supercell's size can decide between close structures, one more of them, at a charge of +2, was relaxed in r²SCAN in a larger one too. No clearly lower state came of that.", "An electron that might trap itself beside it wasn't sought.", "This Zr has no valence electron left to give once the defect's charge is 0, so at +2 the further holes are on the host's atoms.", "Only the nearest neighbours are listed, so longer bonds may be left out.", "Every value leaves out spin–orbit coupling, which in r²SCAN narrows the host's gap by 0.05 eV (1%).", "The host was relaxed with its symmetry kept. On a coarser k-mesh that both codes took, VASP's gap with the supercell's PAW files differs from our DFT code's in HSE06 by −0.092 eV (−1.5%), and in DD-RSH-CAM by −0.169 eV (−2.4%). The conduction-band bottom is set by our DFT code's gap, so depths below it from VASP's cells would change by as much against VASP's own.", "DD-RSH-CAM's share of exact exchange comes from the electronic permittivity in r²SCAN, and wasn't made self-consistent. Fitted to the screening in the random-phase approximation on r²SCAN's bands, its inverse range is 1.53 Å⁻¹.", "The search can still miss a lower structure. In 91 settled defects of a random sample, twelve further random starting structures at each charge that they held lowered the least energy at some Fermi level by over 0.1 eV in 11, in r²SCAN's first supercell. The median of those falls was 0.4 eV (17% of the gap), and the largest 1.9 eV. Counting unstable charges too, 27 of 424 states fell by over 0.1 eV. This record's values include no such further random structures.", "To scale any error here, 0.1 eV is 1.6% of this crystal's gap in HSE06. The tests and other runs of ours that the methods' notes cite mostly used earlier builds of the programs."], "on r²SCAN": ["Aligned by the mean electrostatic potential, HSE06's valence-band top lies 0.73 eV below r²SCAN's, and its conduction-band bottom 0.46 eV above r²SCAN's, whose gap is 4.90 eV with the supercell's settings. Unless it is said below, a deep level stays put while those edges move, so its depth changes by that edge's shift.", "With r²SCAN, VASP also relaxed the states that are stable or nearly so in a larger supercell, of 192 atoms whose images lie 14.3 Å apart, and corrected them likewise. That changed their energies by +0.02 eV at +2, +0.03 eV at +1 with the hole trapped, 0.00 eV at 0, 0.00 eV at −1, +0.04 eV at −2, +0.03 eV at −3 and +0.01 eV at −4. The results include those changes, while the structures and the relaxation that follows a capture are the first cell's. Any other charge takes the change of the nearest one that was repeated without a trapped carrier. Counting from the valence-band top, the first cell alone gave (+2/+1) unsettled at 0.30 eV; (+1/0) at 0.56 eV; (0/−4) at 5.48 eV. Not all of that is settled.", "The level (0/−4) takes more than one electron at once, but there the charge −1 lies 0.00 eV higher, −2 lies 0.06 eV higher and −3 lies 0.05 eV higher, so near that a negative U isn't shown.", "At a charge of 0, it has 7 O at 2.04 to 2.27 Å, where Hf had 7 O at 2.03 to 2.24 Å. At a charge of +2, it has 7 O at 2.00 to 2.30 Å, where Hf had 7 O at 2.03 to 2.24 Å, and lies 0.3 Å off the site, and one O atom has moved 0.9 Å off its site, and two O have formed a bond of 1.51 Å. At a charge of −4, it has 6 O at 2.09 to 2.48 Å, where Hf had 7 O at 2.03 to 2.24 Å (of which 1 O is now 2.69 Å away), and lies 0.5 Å off the site, and 2 O atoms have moved 0.7 to 0.8 Å off their sites. At a charge of +1 the defect has the localised hole. 66% of its orbital is on one O, with 15% in all on two more O nearby. The first O's 2 bonds to Hf, of 2.03 to 2.13 Å, lengthen by 0.10 Å, and its bond to Zr, of 2.15 Å, lengthens by 0.15 Å.", "At a charge of −2 it or the atoms near it can rearrange, but the best such structure that was found misses being stable by 0.06 eV where it comes nearest: it has 7 O at 2.10 to 2.53 Å, where Hf had 7 O at 2.03 to 2.24 Å, and lies 0.3 Å off the site.", "At a charge of −4 the defect can capture a hole from the valence-band top, which frees 5.43 eV. The atoms then move, by 4.5 amu^½ Å in mass-weighted distance, and give 0.82 eV to phonons, so the emission peaks at 4.61 eV. Of that relaxation, 0.23 eV is the correction for the cell's size, mostly for the ions' polarisation beyond it. The motion and its forces are only those within the cell. By the forces that set off that motion, the phonons' mean energy is 49 meV, and so the Huang–Rhys factor is 17. That makes the band 0.47 eV wide at half its height in the cold, and 0.55 eV at 300 K. The two states' parabolas cross 6.5 eV up, which is the classical barrier to capture without light. Any error in HSE06's gap passes into these energies. This capture is at the level (−3/−4), 5.43 eV above the valence-band top and 0.66 eV below the conduction-band bottom. That isn't among the levels above, since the state at a charge of −3 misses being stable by 0.05 eV where it comes nearest. In that state, with one unpaired electron and 73% of the atoms' spin on one Zr and one Hf, it has 7 O at 2.11 to 2.55 Å, where Hf had 7 O at 2.03 to 2.24 Å, and lies 0.4 Å off the site, and one O atom has moved 0.7 Å off its site. Stiff modes rule the phonons' mean energy, so the Huang–Rhys factor is a lower bound. This isn't the light of a transition within Zr's own d or f shells, which wasn't calculated. The hole is taken from its band's edge, though by this method it first traps itself in this crystal, by 0.57 eV, which would lower the zero-phonon line by as much. In our tests of an earlier version of this method in GaN, emission peaks were 0.15 to 0.9 eV too low, or 4 to 26% of its gap.", "Where Zr has a partly filled d or f shell, its levels are less sure, since r²SCAN misplaces such a shell.", "At a charge of +2, some of the holes are in a bond between the host's own O atoms. In r²SCAN the lowest such bond that we found in the perfect crystal, calculated likewise, has its own level (+2/0) 0.42 eV above the valence-band top. The defect's state in r²SCAN lies about as low as it would with such holes in such bonds far away, so they are taken as the host's, and that method counts no charge from +2 up. A hole traps itself beside it by 0.53 eV, and in the perfect crystal by 0.57 eV, so the defect hardly binds it, and the energy and levels at a charge of +1 aren't counted. Whether a charge more positive than 0 is stable isn't known, since that turns on an energy that this method can't give.", "These numbers aren't settled, and are only for information. With the Fermi level at the valence-band top, the formation energy came out at −0.77 eV at a charge of +2 and −0.46 eV at +1. A localised carrier's energy is from an orbital of the distorted cell without it, and moves with its band edge from r²SCAN to HSE06. Counted from the valence-band top, the runs put the level (+2/+1) at 0.30 eV and the level (+1/0) at 0.53 eV.", "O₂ is taken as no richer than at 1000 K and 1 bar, and all else is at 0 K. With the Fermi level less than 0.59 eV below the conduction-band bottom its energy is below zero, so it would form until it had pushed the Fermi level back.", "By this method, but for the move of the conduction-band bottom to HSE06's, the last electron at a charge of −4 is bound hardly more deeply, if at all, than one that traps itself in the perfect crystal, which gains 0.36 eV with its self-interaction avoided. So it may belong or pass to the host, and that charge may not be stable. HSE06 often makes so wide a gap too narrow, by a few tenths of an eV or, in the widest, by over 2 eV, so levels may lie further from one edge or both than is given, and one just inside the true gap may be missed. The edges' error also passes into the formation energies of charged states, and of those with a shallow or localised carrier.", "The chemical potentials rest on energies at 0 K in r²SCAN, by our DFT code, of the elements, the host and any competing phases, each relaxed within its symmetry and searched for lower magnetic states in small cells. Those phases were picked from lists of known and predicted crystals by earlier calculations and learned potentials' estimates, so one may have been missed. Unmeasured cells that seem to be only the host with a little of the guest weren't counted.", "The formation energy depends only on the difference between the two chemical potentials, and other pairs may give the same."], "on HSE06": ["Our DFT code then relaxed the perfect cell and seven of the defect's structures in HSE06, on the same lattice. The perfect cell's atoms moved by up to 0.01 Å, which gained 0.01 eV, and the defect's structures were given the same moves beforehand. The valence-band top and the gap of 6.09 eV are HSE06's by our DFT code for the crystal's own cell, whose atoms were relaxed likewise, but on a k-mesh and with its symmetry kept. That widened the gap by 0.01 eV.", "The study in r²SCAN has these doubts. At a charge of +2, some of the holes are in a bond between the host's own O atoms. In r²SCAN the lowest such bond that we found in the perfect crystal, calculated likewise, has its own level (+2/0) 0.42 eV above the valence-band top. The defect's state in r²SCAN lies about as low as it would with such holes in such bonds far away, so they are taken as the host's, and that method counts no charge from +2 up. A hole traps itself beside it by 0.53 eV, and in the perfect crystal by 0.57 eV, so the defect hardly binds it, and the energy and levels at a charge of +1 aren't counted. Whether a charge more positive than 0 is stable isn't known, since that turns on an energy that this method can't give. The hybrid started only from its structures, so a level beside a charge of +1 isn't settled here either.", "At a charge of +2, some of the holes are in a bond between the host's own O atoms. In HSE06 the lowest such bond that we found in the perfect crystal, calculated likewise, has its own level (+2/0) 0.56 eV above the valence-band top. The defect's state in HSE06 lies only 0.07 eV lower than it would with such holes in such bonds far away, so they are taken as the host's, and that method counts no charge from +2 up. Whether a charge more positive than 0 is stable isn't known.", "At each structure's end our DFT code searched for a lower electronic state, with the net spin free. The atoms were held in that search, so it can miss a state that is lower only once they have moved. For the states that count it found none more than 0.03 eV lower.", "With r²SCAN, VASP also relaxed the states that are stable or nearly so in a larger supercell, of 192 atoms whose images lie 14.3 Å apart, and corrected them likewise. That changed their energies by +0.02 eV at +2, +0.03 eV at +1, 0.00 eV at 0, 0.00 eV at −1, +0.04 eV at −2, +0.03 eV at −3 and +0.01 eV at −4. HSE06 wasn't run in that cell, and its energies at those charges are given the same changes. Any other charge takes the change of the nearest one that was repeated without a trapped carrier. Where its own hole is spread and not trapped, that state takes the change of the one without it.", "As the Fermi level rises through the gap, the defect's charge seems to go from +2 to 0, then −4. (+2/0) isn't settled, and came out 0.59 eV above the valence-band top and 5.50 eV below the conduction-band bottom. It takes more than one electron at once (negative U), and there the charge +1 lies 0.29 eV higher. (0/−4) lies 5.60 eV above the valence-band top and 0.49 eV below the conduction-band bottom. It takes more than one electron at once (negative U), and there the charge −1 lies 0.08 eV higher, −2 lies 0.12 eV higher and −3 lies 0.12 eV higher.", "Counting from the valence-band top, the study from r²SCAN's energies, in HSE06's gap of 6.08 eV on r²SCAN's structure, has (+2/+1) unsettled at 0.31 eV; (+1/0) at 0.53 eV; (0/−4) at 5.48 eV. That study's energy at a charge of +1 isn't plain r²SCAN's, whose self-interaction tends to spread a carrier. The trapped hole's energy is taken from its orbital, as calculated in the same structure without that carrier. Not all of that study's levels are settled.", "At a charge of 0, it has 7 O at 2.02 to 2.26 Å, where Hf had 7 O at 2.03 to 2.24 Å. At a charge of +2, it has 7 O at 2.00 to 2.28 Å, where Hf had 7 O at 2.03 to 2.24 Å, and lies 0.3 Å off the site, and one O atom has moved 0.9 Å off its site, and two O have formed a bond of 1.45 Å. At a charge of −4, it has 6 O at 2.08 to 2.48 Å, where Hf had 7 O at 2.03 to 2.24 Å (of which 1 O is now 2.70 Å away), and lies 0.5 Å off the site, and 2 O atoms have moved 0.7 to 0.8 Å off their sites.", "At a charge of −2 it can rearrange, but the best such structure that was found misses being stable by 0.12 eV where it comes nearest: it has 7 O at 2.08 to 2.53 Å, where Hf had 7 O at 2.03 to 2.24 Å, and lies 0.3 Å off the site.", "The defect's own relaxation in HSE06 gained 0.06 eV at +2, 0.02 eV at +1, 0.01 eV at 0, 0.02 eV at −1, 0.04 eV at −2, 0.02 eV at −3 and 0.03 eV at −4. With self-interaction taken out, the study in r²SCAN traps a hole 0.53 eV from the valence-band top, at a charge of +1. Methods can differ by half an eV or more on such a carrier, even on one structure.", "The following capture's numbers are only for information, and aren't settled, since one of its two states isn't counted as stable. At a charge of +2 the defect can capture an electron from the conduction-band bottom, which frees 5.21 eV. The atoms then move, by 6.0 amu^½ Å in mass-weighted distance, and give 4.45 eV to phonons, so the emission peaks at 0.75 eV. Of that relaxation, 0.30 eV is the correction for the cell's size, mostly for the ions' polarisation beyond it. The motion and its forces are only those within the cell. By the forces that set off that motion, the phonons' mean energy is 66 meV, and so the Huang–Rhys factor is 68. That makes the band 1.27 eV wide at half its height in the cold, and 1.38 eV at 300 K. The two states' parabolas cross 0.03 eV up, which is the classical barrier to capture without light. Any error in HSE06's gap passes into these energies. This capture is at the level (+2/+1), 0.89 eV above the valence-band top and 5.21 eV below the conduction-band bottom. That isn't among the levels above, since the state at a charge of +1 misses being stable by 0.29 eV where it comes nearest. In that state, with one unpaired electron and 73% of the atoms' spin on one O, it has 7 O at 2.02 to 2.29 Å, where Hf had 7 O at 2.03 to 2.24 Å.", "Where Zr has a partly filled d or f shell, its levels are less sure, since its starting structures and spins come from semilocal functionals, and a hybrid too can misplace such a shell.", "In the study in r²SCAN, but for the move of the conduction-band bottom to HSE06's, the last electron at a charge of −4 is bound hardly more deeply, if at all, than one that traps itself in the perfect crystal, which gains 0.36 eV with its self-interaction avoided. So it may belong or pass to the host, and that charge may not be stable. HSE06 often makes so wide a gap too narrow, by a few tenths of an eV or, in the widest, by over 2 eV, so levels may lie further from one edge or both than is given, and one just inside the true gap may be missed."], "on DD-RSH-CAM": ["Our DFT code then relaxed the perfect cell and seven of the defect's structures in DD-RSH-CAM, on the same lattice. The perfect cell's atoms moved by up to 0.01 Å, which gained 0.03 eV, and the defect's structures were given the same moves beforehand. The valence-band top and the gap of 7.12 eV are DD-RSH-CAM's by our DFT code for the crystal's own cell, whose atoms were relaxed likewise, but on a k-mesh and with its symmetry kept. That widened the gap by 0.03 eV. DD-RSH-CAM's share of exact exchange falls from 100% at short range to 21% at long range, which is the inverse of the crystal's electronic permittivity, and is half way between at 0.3 Å. Where a band edge is made of d levels whose shell isn't full, DD-RSH-CAM's gap can be far too wide: by 1 to 3 eV in the monoxides from MnO to NiO (Liu et al., 2020, J. Phys.: Condens. Matter 32, 015502). In our tests it is 0.7 eV too wide in TiO₂, whose shell is empty, and in LiCoO₂, whose cobalt has no moment, it is 6.5 eV where HSE06 gives 4.2.", "The study in r²SCAN has these doubts. At a charge of +2, some of the holes are in a bond between the host's own O atoms. In r²SCAN the lowest such bond that we found in the perfect crystal, calculated likewise, has its own level (+2/0) 0.42 eV above the valence-band top. The defect's state in r²SCAN lies about as low as it would with such holes in such bonds far away, so they are taken as the host's, and that method counts no charge from +2 up. A hole traps itself beside it by 0.53 eV, and in the perfect crystal by 0.57 eV, so the defect hardly binds it, and the energy and levels at a charge of +1 aren't counted. Whether a charge more positive than 0 is stable isn't known, since that turns on an energy that this method can't give. The hybrid started only from its structures, so a level beside a charge of +1 isn't settled here either.", "At a charge of +2, some of the holes are in a bond between the host's own O atoms. In DD-RSH-CAM the lowest such bond that we found in the perfect crystal, calculated likewise, has its own level (+2/0) 1.28 eV above the valence-band top. The defect's state in DD-RSH-CAM lies only 0.05 eV lower than it would with such holes in such bonds far away, so they are taken as the host's, and that method counts no charge from +2 up. Whether a charge more positive than 0 is stable isn't known.", "At each structure's end our DFT code searched for a lower electronic state, with the net spin free. The atoms were held in that search, so it can miss a state that is lower only once they have moved. For the states that count it found none more than 0.03 eV lower.", "With r²SCAN, VASP also relaxed the states that are stable or nearly so in a larger supercell, of 192 atoms whose images lie 14.3 Å apart, and corrected them likewise. That changed their energies by +0.02 eV at +2, +0.03 eV at +1, 0.00 eV at 0, 0.00 eV at −1, +0.04 eV at −2, +0.03 eV at −3 and +0.01 eV at −4. DD-RSH-CAM wasn't run in that cell, and its energies at those charges are given the same changes. Any other charge takes the change of the nearest one that was repeated without a trapped carrier. Where its own hole is spread and not trapped, that state takes the change of the one without it.", "As the Fermi level rises through the gap, the defect's charge seems to go from +2 to 0, then −4. (+2/0) isn't settled, and came out 1.30 eV above the valence-band top and 5.82 eV below the conduction-band bottom. It takes more than one electron at once (negative U), and there the charge +1 lies 0.17 eV higher. (0/−4) lies 6.30 eV above the valence-band top and 0.82 eV below the conduction-band bottom. It takes more than one electron at once (negative U), and there the charge −1 lies 0.07 eV higher, −2 lies 0.13 eV higher and −3 lies 0.12 eV higher.", "Counting from the valence-band top, the study from r²SCAN's energies, in HSE06's gap of 6.1 eV, has (+2/+1) unsettled at 0.31 eV; (+1/0) at 0.53 eV; (0/−4) at 5.48 eV. That puts (+1/0) 5.56 eV and (0/−4) 0.60 eV below HSE06's conduction-band bottom. That study's energy at a charge of +1 isn't plain r²SCAN's, whose self-interaction tends to spread a carrier. The trapped hole's energy is taken from its orbital, as calculated in the same structure without that carrier. Not all of that study's levels are settled.", "At a charge of 0, it has 7 O at 2.03 to 2.27 Å, where Hf had 7 O at 2.03 to 2.25 Å. At a charge of +2, it has 7 O at 2.00 to 2.29 Å, where Hf had 7 O at 2.03 to 2.25 Å, and lies 0.3 Å off the site, and one O atom has moved 1.0 Å off its site, and two O have formed a bond of 1.44 Å. At a charge of −4, it has 6 O at 2.08 to 2.49 Å, where Hf had 7 O at 2.03 to 2.25 Å (of which 1 O is now 2.71 Å away), and lies 0.5 Å off the site, and 2 O atoms have moved 0.7 to 0.8 Å off their sites.", "At a charge of −2 it can rearrange, but the best such structure that was found misses being stable by 0.13 eV where it comes nearest: it has 6 O at 2.07 to 2.41 Å, where Hf had 7 O at 2.03 to 2.25 Å (of which 1 O is now 2.55 Å away), and lies 0.3 Å off the site.", "The defect's own relaxation in DD-RSH-CAM gained 0.09 eV at +2, 0.05 eV at +1, 0.02 eV at 0, 0.01 eV at −1, 0.04 eV at −2, 0.02 eV at −3 and 0.03 eV at −4. With self-interaction taken out, the study in r²SCAN traps a hole 0.53 eV from the valence-band top, at a charge of +1. Methods can differ by half an eV or more on such a carrier, even on one structure.", "The following capture's numbers are only for information, and aren't settled, since one of its two states isn't counted as stable. At a charge of +2 the defect can capture an electron from the conduction-band bottom, which frees 5.64 eV. The atoms then move, by 6.3 amu^½ Å in mass-weighted distance, and give 4.69 eV to phonons, so the emission peaks at 0.96 eV. Of that relaxation, 0.30 eV is the correction for the cell's size, mostly for the ions' polarisation beyond it. The motion and its forces are only those within the cell. By the forces that set off that motion, the phonons' mean energy is 60 meV, and so the Huang–Rhys factor is 79. That makes the band 1.24 eV wide at half its height in the cold, and 1.38 eV at 300 K. The two states' parabolas cross 0.05 eV up, which is the classical barrier to capture without light. Any error in DD-RSH-CAM's gap passes into these energies. This capture is at the level (+2/+1), 1.48 eV above the valence-band top and 5.64 eV below the conduction-band bottom. That isn't among the levels above, since the state at a charge of +1 misses being stable by 0.17 eV where it comes nearest. In that state, with one unpaired electron and 81% of the atoms' spin on one O, it has 7 O at 2.01 to 2.30 Å, where Hf had 7 O at 2.03 to 2.25 Å.", "Where Zr has a partly filled d or f shell, its levels are less sure, since its starting structures and spins come from semilocal functionals, and a hybrid too can misplace such a shell.", "In the study in r²SCAN, but for the move of the conduction-band bottom to HSE06's, the last electron at a charge of −4 is bound hardly more deeply, if at all, than one that traps itself in the perfect crystal, which gains 0.36 eV with its self-interaction avoided. So it may belong or pass to the host, and that charge may not be stable."]}, "run_times": ["HSE06 single point, with a search for lower states, in our DFT code, 2 runs (96 atoms): 877 to 3,407 s each on 8 vCPUs (AMD EPYC, Intel Xeon).", "HSE06 relaxation, with a search for lower states, in our DFT code, 8 runs (96 atoms): 593 to 4,268 s each on 8 vCPUs (AMD EPYC, Intel Xeon).", "HSE06 band edges of the host in our DFT code (12 atoms): 23 s on 16 vCPUs (AMD EPYC).", "HSE06 relaxation of the host's own cell in our DFT code (12 atoms): 108 s on 8 vCPUs (Intel Xeon).", "HSE06 band edges of the host in our DFT code (12 atoms): 85 s on 8 vCPUs (Intel Xeon).", "DD-RSH-CAM single point, with a search for lower states, in our DFT code, 2 runs (96 atoms): 1,168 to 5,521 s each on 8 vCPUs (AMD EPYC, Intel Xeon).", "DD-RSH-CAM relaxation, with a search for lower states, in our DFT code, 8 runs (96 atoms): 1,048 to 8,930 s each on 8 vCPUs (AMD EPYC, Intel Xeon).", "DD-RSH-CAM band edges of the host in our DFT code (12 atoms): 36 s on 16 vCPUs (AMD EPYC).", "DD-RSH-CAM relaxation of the host's own cell in our DFT code (12 atoms): 129 s on 8 vCPUs (AMD EPYC).", "DD-RSH-CAM band edges of the host in our DFT code (12 atoms): 186 s on 8 vCPUs (Intel Xeon).", "HSE06 single point of a reference in our DFT code, 2 runs (2 atoms): 41 to 61 s each on 8 vCPUs (AMD EPYC).", "r²SCAN single point, with a search for lower states, in our DFT code, 5 runs (96 atoms): 91 to 544 s each on 8 vCPUs (AMD EPYC, Intel Xeon).", "r²SCAN single point of a reference in our DFT code, 2 runs (2 atoms): 7 to 8 s each on 8 vCPUs (AMD EPYC).", "G₀W₀ of the host in our DFT code (12 atoms): 14 s on 16 vCPUs (AMD EPYC).", "G₀W₀ of a doped supercell in our DFT code, 3 runs (96 atoms): 209 to 245 s each on 16 vCPUs (Intel Xeon)."]}